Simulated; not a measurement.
{"formula": "Ba2AlNbS6", "space_group": "R-3m", "property": "spin–orbit splittings at the band edges", "method": {"name": "r²SCAN with spin–orbit coupling", "program": "dft", "known_error": "In our tests on 11 semiconductors with no atom heavier than tellurium, r²SCAN's split-off energies were typically 5% under the measured ones (in Carrier and Wei, arXiv:cond-mat/0403409), while its gaps are usually too narrow, and its spin splittings have had only one test against measurement (Sakano et al., arXiv:1205.3005)."}, "notes": ["The bands, and so the gap, were made self-consistent with spin–orbit coupling, with no atom moved.", "The crystal has an inversion, which with time reversal keeps every level twofold, so no band's spins are split."], "caution": "The crystal's structure or ground state is in some doubt; see the notes after the results.", "structure": {"cell": {"a": 6.845, "c": 34.126}, "sites": [["Ba", "6c", 0, 0, 0.1239], ["Ba", "6c", 0, 0, 0.2922], ["Al", "3a", 0, 0, 0], ["Al", "3b", 0, 0, 0.5], ["Nb", "6c", 0, 0, 0.414], ["S", "18h", 0.1638, 0.8362, 0.0405], ["S", "18h", 0.1635, 0.8365, 0.4583]], "relaxed_in": "r²SCAN", "starting_structure": "a calculated one from the Alexandria database"}, "values": {"r²SCAN_gap_without_the_coupling_eV": 0.38, "r²SCAN_gap_with_the_coupling_eV": 0.37, "valence_top_at": "Γ", "conduction_bottom_at": "Γ", "valence_spin_splitting_meV": 0, "valence_spin_splitting_coefficient_α_eV_Å": 0, "conduction_spin_splitting_meV": 0, "conduction_spin_splitting_coefficient_α_eV_Å": 0}, "ground_state": {"method": "r²SCAN", "program": "dft", "energy_above_hull_meV_per_atom": 87, "magnetic_order": "none"}, "notes_on_the_results": {"notes": ["Without the coupling, neither edge is a threefold level that lies clear of the other bands, so no split-off energy is given.", "The remaining notes are on the crystal's structure and ground state.", "In r²SCAN, a gap as narrow as this crystal's is often half the real one, or less."]}, "run_times": {"this_property": ["r²SCAN+SOC single point with band energies (20 atoms, 32 k-points, with a search for the band edges over many further k-points): 17 s on 16 vCPUs (AMD EPYC)."]}}